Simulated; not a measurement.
{"formula": "CrFeIr2", "space_group": "P4/mmm", "property": "Bader charges", "method": {"name": "r²SCAN, with Bader's analysis of the density", "program": "our DFT code", "known_error": "In our tests on over 100 crystals, our DFT code's and VASP's mean charges of an element differed by 0.01 e in the median, and by about 0.3 e at most, in perchlorates, where our DFT code's match a calculation with all the electrons."}, "notes": ["A Bader charge is not an oxidation state: in a salt it's usually smaller, and in an alloy it also counts how the atoms share the space.", "Our own script averages the atoms' charges, and gives any maximum of the density on a bond between two like atoms of a non-metal or metalloid to those atoms.", "Electrons between the atoms, as in an electride, count as an atom's unless the density has a maximum there.", "The values leave out spin–orbit coupling.", "The remaining notes are on the crystal's structure and ground state.", "r²SCAN can give a metal moments that are too large, or that the real one lacks, and can choose the wrong order."], "structure": {"cell": {"a": 2.73, "c": 7.193}, "sites": [["Cr", "1a", 0, 0, 0], ["Fe", "1b", 0, 0, 0.5], ["Ir", "2h", 0.5, 0.5, 0.2575]], "relaxed_in": "r²SCAN", "starting_structure": "a calculated one from the Alexandria database"}, "values": {"mean_charges_e": {"Cr": 0.98, "Fe": 0.72, "Ir": -0.85}, "mean_basin_volumes_Å3": {"Cr": 9.6, "Fe": 9.4, "Ir": 17.4}}, "ground_state": {"method": "r²SCAN", "program": "our DFT code", "energy_above_hull_meV_per_atom": 0, "magnetic_order": "antiferromagnetic"}, "run_times": {"this_property": ["Our DFT code, r²SCAN single point with Bader charges (8 atoms, 810 k-points, spin-polarised): 87 s on 4 vCPUs (Intel Xeon)."]}}